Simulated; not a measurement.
{"formula": "ScMg2Rh", "space_group": "I4/mmm", "property": "Bader charges", "method": {"name": "r²SCAN, with Bader's analysis of the density", "program": "our DFT code", "known_error": "In our tests on over 100 crystals, our DFT code's and VASP's mean charges of an element differed by 0.01 e in the median, and by about 0.3 e at most, in perchlorates, where our DFT code's match a calculation with all the electrons."}, "notes": ["Sites are numbered by element in the order of the structure's list, and are given only where an element's atoms differ by 0.05 e or more.", "A Bader charge is not an oxidation state: in a salt it's usually smaller, and in an alloy it also counts how the atoms share the space.", "Our own script averages the atoms' charges, and gives any maximum of the density on a bond between two like atoms of a non-metal or metalloid to those atoms.", "Electrons between the atoms, as in an electride, count as an atom's unless the density has a maximum there."], "structure": {"cell": {"a": 4.494, "c": 15.293}, "sites": [["Sc", "4e", 0, 0, 0.153], ["Mg", "4c", 0, 0.5, 0], ["Mg", "4e", 0, 0, 0.3551], ["Rh", "4d", 0, 0.5, 0.25]], "relaxed_in": "r²SCAN", "starting_structure": "a calculated one from the Alexandria database"}, "values": {"mean_charges_e": {"Sc": 1.41, "Mg": 0.6, "Rh": -2.6}, "charges_of_unlike_sites_e": {"Mg1": -0.19, "Mg2": 1.38}, "mean_basin_volumes_Å3": {"Sc": 12.7, "Mg": 15.7, "Rh": 33.1}}, "ground_state": {"method": "r²SCAN", "program": "our DFT code", "energy_above_hull_meV_per_atom": 50, "magnetic_order": "none"}, "run_times": {"this_property": ["Our DFT code, r²SCAN single point with Bader charges (8 atoms, 576 k-points): 22 s on 4 vCPUs (AMD EPYC)."]}}